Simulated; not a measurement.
{"formula": "LaBiAl2O6", "space_group": "Imm2", "property": "surface energy and band edges", "of": {"face": "(1 1 2)", "terminations": ["2 O, with Bi at 0.28 Å beneath it as cut", "O, with Al at 0.46 Å beneath it as cut"]}, "method": {"name": "r²SCAN on a slab", "program": "dft"}, "notes": ["The cut parts a slightly buckled plane of atoms, and a face that ends in the whole plane can have very different values.", "The slab's two sides differ, so its energy and stress are their means, and any pair of numbers is in the order of the terminations.", "The slab is bare and stoichiometric. A learned potential (PET-OMat) chose its cut.", "The values leave out spin–orbit coupling.", "The remaining notes are on the crystal's structure and ground state.", "With spin–orbit coupling a gap in r²SCAN is usually too narrow, so it needn't be nearer the real one than the gap without."], "caution": "Some of these results are doubtful; see the notes after them.", "values": {"mean_surface_energy_J_per_m2": null, "ionisation_energy_eV": null, "electron_affinity_eV": null}, "structure": {"cell": {"a": 5.377, "b": 7.542, "c": 5.423}, "sites": [["La", "2a", 0, 0, 0], ["Bi", "2b", 0, 0.5, 0.0525], ["Al", "4d", 0, 0.2464, 0.4907], ["O", "2a", 0, 0, 0.4446], ["O", "2b", 0, 0.5, 0.4931], ["O", "8e", 0.2455, 0.273, 0.2273]], "relaxed_in": "r²SCAN", "starting_structure": "a calculated one, made by putting other elements into a structure from the Materials Project or the Crystallography Open Database and relaxing it with the learned potential PET-OMat", "slab": {"atoms": 80, "thickness_A": 18.4, "surface_cell": {"a": 5.37, "b": 9.26, "gamma": 106.3}}}, "ground_state": {"method": "r²SCAN", "program": "dft", "energy_above_hull_meV_per_atom": 34, "magnetic_order": "none"}, "notes_on_the_results": {"notes": ["Those differ slightly, which adds to the error of any difference between the runs, and can by itself fail a check.", "As cut, the slab has an electric field inside, from a polar cut or from charge that passes between its sides, and it wasn't relaxed. Another termination of this face needn't have one. Such a field tilts a slab's levels, and makes its energy depend on its thickness. So its figures are unreliable, and none is given as a value.", "The cut breaks 14.7 La–O (2.41 to 3.01 Å), 10.5 Al–O (1.88 to 1.96 Å) and 2.1 Bi–O (2.39 Å) bonds per nm², besides 12.6 Bi–O (2.75 to 3.04 Å) contacts, for the two new faces together.", "The remaining notes are on the crystal's structure and ground state.", "The crystal's relaxation began in space group Cm with 10 atoms in the primitive cell, and ended within 0.03 Å of the higher symmetry of space group Imm2.", "Without spin–orbit coupling, a wide gap in r²SCAN of an oxide of Bi is typically within about 10% of the measured edge of absorption."], "on_the_method": {"known_error": "None applies, since it gives no value."}}, "run_times": {"this_property": ["The learned potential PET-OMat, first guess at the structure, which DFT may not use (10 atoms): 8 s on 4 vCPUs (Intel Xeon).", "The learned potential PET-OMat, screening and relaxations of candidate slabs, 5 runs (at most 128 atoms): from 1.7 min (1 face) to 8.6 min (12 faces) on 16 vCPUs, summing to 18 min.", "r²SCAN single point, 2 runs (50 atoms, cell with vacuum): 37 s (16 k-points) and 2.6 min (121 k-points) on 16 vCPUs (AMD EPYC).", "r²SCAN single point, 5 runs: from 8 s to 19 s (both of those: 10 atoms, 132 k-points) on 4 vCPUs, summing to 67 s.", "r²SCAN single point, 19 runs: from 11 s (20 atoms, 88 k-points) to 3.9 min (80 atoms, 60 k-points, cell with vacuum) on 16 vCPUs, summing to 22 min.", "r²SCAN relaxation in a fixed cell, 6 runs (cell with vacuum): from 31 s (60 atoms, 6 k-points, 9 steps) to 2.3 min (160 atoms, 3 k-points, 10 steps) on 16 vCPUs, summing to 8.4 min.", "r²SCAN single point with band energies, 3 runs (bands at 22 k-points, cell with vacuum): from 2.0 min (100 atoms, 12 k-points) to 5.6 min (160 atoms, 8 k-points) on 16 vCPUs (AMD EPYC), summing to 13 min.", "r²SCAN single point with band energies, 2 runs (10 atoms, bands at 1 k-point): 6 s (48 k-points) and 6 s (4×4×4 k-mesh) on 4 vCPUs (AMD EPYC).", "HSE06 single point with band energies (10 atoms, 48 k-points, bands at 5 k-points): 9 s on 16 vCPUs (AMD EPYC).", "HSE06 single point, 2 runs (cell with vacuum): 1.7 min (60 atoms, 6 k-points) and 2.7 min (100 atoms, 3 k-points) on 16 vCPUs.", "Together these used 18 vCPU-hours.", "These runs were for 7 cuts of its faces together."]}}